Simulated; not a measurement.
{"formula": "TiV3O9", "space_group": "C2/c", "property": "magnetic ground state among collinear orders", "method": {"name": "r²SCAN", "program": "dft", "known_error": "On oxides and halides that come out as metals without a U in our tests, it told rightly whether a magnet has a net moment or is an antiferromagnet in 25 of 44, and gave moments to 32 of 38 that have no magnetic order. Its competing phases and elements may have used any of our builds. Put on one zero, their energies agreed within 0.13 meV per atom in nine of ten, but about one magnetic run in fifty ended in another state."}, "notes": ["The moments are spins alone, and a site's is that within a sphere whose radius is about 0.4 of its atom's shortest bond.", "A label such as V2 counts that element's sites, in the structure's order.", "The polarisation is averaged over about 0.1 eV.", "In our tests r²SCAN made most magnetic metals' net moments too large, a few by over half. A weak moment can be several times too large, and even a large one may not be real.", "Without a U, r²SCAN can turn an insulating oxide or halide with moments into a metal."], "caution": "Some of these results are doubtful; see the notes after them.", "values": {"magnetic_order": "ferromagnetic", "kind_of_order_is_decided_in_this_method": true, "net_moment_μB_per_formula_unit": 1.0, "magnetisation_T": 0.058, "site_moments_μB": {"Ti": 0.09, "V2": 0.29, "V1": 0.15, "O1": -0.05}, "spin_polarisation_at_fermi_level_percent": 97, "whole_band_gap_of_the_insulating_spin_eV": 2.82, "list_of_orders": [{"order": "parallel spins", "energy_meV_per_magnetic_atom": 0}, {"order": "spins opposed in half of the V2–V2 pairs at 4.42 Å and half at 4.60 Å", "energy_meV_per_magnetic_atom": 7.1}, {"order": "spins opposed in 3/4 of the V2–V2 pairs at 4.42 Å and 3/4 at 4.60 Å", "energy_meV_per_magnetic_atom": 7.4}, {"order": "spins opposed in all of the V2–V2 pairs at 4.42 Å and none at 4.60 Å", "energy_meV_per_magnetic_atom": 8.6}]}, "structure": {"cell": {"a": 14.094, "b": 6.985, "c": 10.095, "beta": 126.3}, "sites": [["Ti", "4c", 0.25, 0.25, 0], ["V", "4e", 0, 0.4727, 0.25], ["V", "8f", 0.1224, 0.099, 0.1808], ["O", "4a", 0, 0, 0], ["O", "8f", 0.0696, 0.3266, 0.193], ["O", "8f", 0.1035, 0.3869, 0.9069], ["O", "8f", 0.1634, 0.0392, 0.844], ["O", "8f", 0.2306, 0.1296, 0.1578]], "relaxed_in": "r²SCAN", "starting_structure": "a calculated one from the Alexandria database"}, "ground_state": {"method": "r²SCAN", "program": "dft", "energy_above_hull_meV_per_atom": 40}, "notes_on_the_results": {"notes": ["By their coarse meshes of k-points, the list's energies can be several meV off.", "The crystal's relaxation began in space group Cc with 26 atoms in the primitive cell, and ended within 0.03 Å of the higher symmetry of space group C2/c.", "The pairs that O bridges at over 140° are V–O–V at 3.50 Å (180°).", "This is the lowest state found from 13 collinear starts. The list's distances and energies, per magnetic atom, are from rougher runs with fewer k-points, on the structure relaxed from parallel spins. An order that turns over less often, as with two layers up and two down, or unevenly, as with one spin in four, lies closer to parallel spins, at +6.3 meV per magnetic atom with the full k-points, but isn't counted as the best other state. The list leaves out further states, from +9.0 up. The atoms that count as magnetic here are 2/3 of the V.", "The ground state's Fermi level lies about 0.5 eV above a gap of about 2.2 eV, with 2 electrons between them for every 26 atoms. It is a half-metal, with its gap in the minority spin."]}}